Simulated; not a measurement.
{"formula": "Mg2NiCu5", "space_group": "P4/mmm", "property": "relaxed structure and formation energy", "method": {"name": "r²SCAN", "program": "dft", "known_error": "On alloys and other crystals with few anions or none in our tests, it missed measured formation enthalpies by 0.05 eV per atom and volumes by 1.5% on average. Its competing phases and elements may have used any of our builds. Put on one zero, their energies agreed within 0.13 meV per atom in nine of ten, but about one magnetic run in fifty ended in another state."}, "notes": ["The hull is built from a list of measured and predicted phases of these elements, in the same method. Most of those were relaxed by a learned potential and then loosely by DFT, which in a few left the potential's cell as it was.", "In our tests the cohesive energies of 22 transition metals missed by 0.4 eV per atom on average, and a compound carries its elements' errors in proportion.", "The states at the Fermi level are averaged over about 0.1 eV.", "A label such as Mg1 counts that element's sites, in the structure's order.", "The formation energy is relative to hcp Mg, ferromagnetic fcc Ni and fcc Cu.", "Our list of phases has no other structure of this formula, so none was compared."], "caution": "Some of these results are doubtful; see the notes after them.", "structure": {"cell": {"a": 3.705, "c": 7.399}, "sites": [["Mg", "1a", 0, 0, 0], ["Mg", "1d", 0.5, 0.5, 0.5], ["Ni", "1b", 0, 0, 0.5], ["Cu", "1c", 0.5, 0.5, 0], ["Cu", "4i", 0, 0.5, 0.2528]], "relaxed_in": "r²SCAN", "before_relaxation": {"source": "a calculated one from the Open Quantum Materials Database", "space_group": "P4/mmm", "cell": {"a": 4.163, "c": 5.916}, "sites": [["Mg", "1a", 0, 0, 0], ["Mg", "1d", 0.5, 0.5, 0.5], ["Ni", "1b", 0, 0, 0.5], ["Cu", "1c", 0.5, 0.5, 0], ["Cu", "4i", 0, 0.5, 0.2532]]}}, "values": {"formation_energy_eV_per_atom": -0.023, "energy_above_hull_meV_per_atom": 80, "cohesive_energy_eV_per_atom": 3.47, "band_gap_eV": 0.0, "states_at_fermi_level_per_eV_per_atom": 0.37, "unenhanced_sommerfeld_coefficient_mJ_per_K2_per_mol_of_atoms": 0.86, "density_g_per_cm3": 6.95, "volume_Å3_per_atom": 12.69, "magnetic_order": "none", "dimensions_of_bonding": 3, "is_polar": false, "nearest_neighbours_Å": {"Mg–Cu": 2.6, "Ni–Cu": 2.6}, "neighbours": {"Mg1": "12 Cu (4 at 2.62 and 8 at 2.63 Å) [cuboctahedron]", "Mg2": "8 Cu at 2.60 Å and 4 Ni at 2.62 Å [cuboctahedron]", "Ni": "8 Cu at 2.60 Å and 4 Mg at 2.62 Å [cuboctahedron]", "Cu1": "4 Mg at 2.62 Å and 8 Cu at 2.63 Å [cuboctahedron]", "Cu2": "4 Mg (2 at 2.60 and 2 at 2.63 Å), 2 Ni at 2.60 Å and 6 Cu (4 at 2.62 and 2 at 2.63 Å) [cuboctahedron]"}, "shortest_distances_of_other_pairs_Å": {"Mg–Mg": 3.7, "Ni–Ni": 3.7}, "lowest_mixture_of_other_formulas": [{"formula": "Mg2NiCu3", "space_group": "R-3m", "share_of_atoms": 0.75, "formation_energy_eV_per_atom": -0.137, "structure_is_from": "Alexandria"}, {"formula": "Cu", "share_of_atoms": 0.25}], "energy_above_that_mixture_meV_per_atom": 80}, "notes_on_the_results": {"notes": ["DFT reaches this structure both by itself and after a learned potential has taken the relaxation's first steps. No distortion of lower symmetry was looked for, except any that an order of spins or orbitals brings, so the crystal may be unstable against one.", "The crystal's relaxation moved far from the starting structure.", "No lower state came from starting with parallel or opposed spins."]}, "run_times": {"relaxation_and_ground_state": ["The learned potential PET-OMat, first guess at the structure, which DFT may not use (8 atoms): 8 s on 4 vCPUs (Intel Xeon).", "r²SCAN single point, 12 runs: from 7 s (8 atoms, 294 k-points, light settings) to 33 s (16 atoms, 196 k-points, spin-polarised, light settings) on 4 vCPUs, summing to 2.8 min.", "r²SCAN single point (16 atoms, 150 k-points, spin-polarised, light settings): 20 s on 16 vCPUs (Intel Xeon).", "r²SCAN relaxation, 4 runs (8 atoms): from 10 s (150 k-points, 5 steps) to 30 s (384 k-points, 13 steps) on 4 vCPUs, summing to 66 s.", "r²SCAN single point with band energies (8 atoms, 432 k-points, bands at 205 k-points): 23 s on 4 vCPUs (AMD EPYC).", "Together these used 23 vCPU-minutes."]}}